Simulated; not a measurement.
{"material": "amorphous Ti₀.₉Dy₀.₁O₁.₉₅ on GaN", "family": "amorphous insulators on GaN and silicon carbide", "design": {"channel": "GaN", "host": "Ti", "guest": "Dy", "share": 0.1, "nitrogen": 0}, "what": "one periodic stack of amorphous Ti₀.₉Dy₀.₁O₁.₉₅ and GaN(0001), with two interfaces", "formula": "Dy4Ga120Ti33H18N120O81", "method": "Quenched from the melt with the learned potential PET-MAD, and partly relaxed in r²SCAN (our DFT code) with the channel's inner planes held. The barriers use this stack's line-up, HSE06 edges for the channel, and dielectric-dependent PBE0 edges for the vibrating glass. The channel is two mirrored halves, whose backs are capped with hydrogen and face each other across a gap.", "check_against_measurements": {"summary": "Barriers for holes were compared with 18 photoemission values from three groups, mostly of simple oxides on GaN. A change of insulator within one group's values was 0.63 eV off, against 1.03 eV for predicting no change, but among the metal oxides alone it was hardly better than predicting no change. Barriers for electrons failed the same check (1.6 eV off, no better than no change), and oxynitrides, the interface's own dipole and the other properties are unchecked.", "properties": {"barrier for holes": {"bar": "missed, with an error in a change of 0.63 eV, where 0.5 was allowed and predicting no change gives 1.03", "least_change_taken_as_resolved": "0.65 eV"}}, "failed": {"barrier for electrons": "an error in a change of 1.63 eV, against a bar of 0.50 and 1.60 for predicting no change"}}, "known_limit": "Against 12 measured cases on GaN and SiC, ten of this method's conduction edges were within about 0.8 eV, as often high as low. MgO's was about 3 eV too low, and that of an oxide of Al and Ti 1.5 eV too high. So a change in the barrier for electrons between insulators was no better than predicting none. Where our DFT code holds a lanthanide's 4f shell in the core, it uses pslibrary's PAW files with an added f projector. That projector was set by agreement with VASP, so a repeat in VASP isn't wholly independent.", "caveats": ["The learned potential treated Dy as Y. DFT has Dy with its 4f shell in the core, so the edges leave out any 4f levels.", "By our own rule, a cell is partly crystallised if its cations' strongest Bragg peak is over half a perfect crystal's. Glassy ones have 0.15 to 0.4 of it, and some lie between.", "The hybrid's gaps of these glasses can miss those of real films by about 2 eV either way. Silica's is 9.9 eV against a measured 8.9 (Afanas'ev and Stesmans, 2000), and MgO's barriers on GaN are 2.3 eV for holes and 0.1 for electrons, against a measured 1.2 and 2.8 (Supardan and colleagues, 2019)."], "against_photoemission": "This very pair wasn't compared. In the check's TiO₂ on GaN, the insulator's conduction edge over the channel's valence edge is 0.53 eV above one group's measured value, and the barrier for holes is 0.34 eV above one group's measured value. This design may miss by another amount.", "quench_ps": 13.8, "partly_crystallised": false, "strongest_bragg_peak_of_the_cations": 0.195, "barriers_ev": {"electrons": 0.565, "holes": 0.837}, "r2scan_gap_at_one_k_point_ev": 2.331, "largest_force_left_ev_angstrom": 0.326, "structure_from_learned_potential": {"lattice_angstrom": [[9.567, 5.524, 0.0], [-9.567, 5.524, 0.0], [0.0, 0.0, 44.897]], "sites_fractional": [["Ga", 0.0019, 0.5002, 0.6231], ["Ga", 0.1711, 0.8337, 0.6269], ["Ga", 0.0056, 0.0021, 0.6249], ["Ga", 0.1678, 0.3328, 0.6248], ["Ga", 0.3324, 0.6643, 0.6233], ["Ga", 0.3392, 0.1725, 0.6274], ["Ga", 0.504, 0.508, 0.6272], ["Ga", 0.6724, 0.8336, 0.6243], ["Ga", 0.5053, 0.0002, 0.6251], ["Ga", 0.6689, 0.334, 0.6227], ["Ga", 0.8374, 0.6663, 0.622], ["Ga", 0.8334, 0.1648, 0.6266], ["N", 0.1681, 0.6683, 0.6099], ["N", 0.3377, 0.0028, 0.6128], ["N", 0.1731, 0.1684, 0.6107], ["N", 0.3347, 0.498, 0.6108], ["N", 0.5023, 0.8307, 0.6109], ["N", 0.503, 0.3403, 0.6118], ["N", 0.6697, 0.668, 0.61], ["N", 0.837, 0.0012, 0.6107], ["N", 0.67, 0.166, 0.6103], ["N", 0.8367, 0.5001, 0.6088], ["N", 0.0065, 0.8359, 0.6113], ["N", 0.9987, 0.331, 0.611], ["Ga", 0.1668, 0.6673, 0.5668], ["Ga", 0.3338, 0.0007, 0.5682], ["Ga", 0.1681, 0.1671, 0.5675], ["Ga", 0.3337, 0.4993, 0.5673], ["Ga", 0.5006, 0.8332, 0.5672], ["Ga", 0.4997, 0.3346, 0.5678], ["Ga", 0.6661, 0.6664, 0.5668], ["Ga", 0.8341, 0.0006, 0.5673], ["Ga", 0.6676, 0.1664, 0.5671], ["Ga", 0.8339, 0.4998, 0.5661], ["Ga", 0.0017, 0.8343, 0.5673], ["Ga", 0.9993, 0.3323, 0.5673], ["N", 0.0, 0.5, 0.5528], ["N", 0.1667, 0.8333, 0.5528], ["N", 0.0, 0.0, 0.5528], ["N", 0.1667, 0.3333, 0.5528], ["N", 0.3333, 0.6667, 0.5528], ["N", 0.3333, 0.1667, 0.5528], ["N", 0.5, 0.5, 0.5528], ["N", 0.6667, 0.8333, 0.5528], ["N", 0.5, 0.0, 0.5528], ["N", 0.6667, 0.3333, 0.5528], ["N", 0.8333, 0.6667, 0.5528], ["N", 0.8333, 0.1667, 0.5528], ["Ga", 0.0, 0.5, 0.5092], ["Ga", 0.1667, 0.8333, 0.5092], ["Ga", 0.0, 0.0, 0.5092], ["Ga", 0.1667, 0.3333, 0.5092], ["Ga", 0.3333, 0.6667, 0.5092], ["Ga", 0.3333, 0.1667, 0.5092], ["Ga", 0.5, 0.5, 0.5092], ["Ga", 0.6667, 0.8333, 0.5092], ["Ga", 0.5, 0.0, 0.5092], ["Ga", 0.6667, 0.3333, 0.5092], ["Ga", 0.8333, 0.6667, 0.5092], ["Ga", 0.8333, 0.1667, 0.5092], ["N", 0.1667, 0.6667, 0.495], ["N", 0.3333, 1.0, 0.495], ["N", 0.1667, 0.1667, 0.495], ["N", 0.3333, 0.5, 0.495], ["N", 0.5, 0.8333, 0.495], ["N", 0.5, 0.3333, 0.495], ["N", 0.6667, 0.6667, 0.495], ["N", 0.8333, 1.0, 0.495], ["N", 0.6667, 0.1667, 0.495], ["N", 0.8333, 0.5, 0.495], ["N", 0.0, 0.8333, 0.495], ["N", 1.0, 0.3333, 0.495], ["Ga", 0.1667, 0.6667, 0.4514], ["Ga", 0.3333, 1.0, 0.4514], ["Ga", 0.1667, 0.1667, 0.4514], ["Ga", 0.3333, 0.5, 0.4514], ["Ga", 0.5, 0.8333, 0.4514], ["Ga", 0.5, 0.3333, 0.4514], ["Ga", 0.6667, 0.6667, 0.4514], ["Ga", 0.8333, 1.0, 0.4514], ["Ga", 0.6667, 0.1667, 0.4514], ["Ga", 0.8333, 0.5, 0.4514], ["Ga", 0.0, 0.8333, 0.4514], ["Ga", 1.0, 0.3333, 0.4514], ["N", 0.0, 0.5, 0.4371], ["N", 0.1667, 0.8333, 0.4371], ["N", 0.0, 0.0, 0.4371], ["N", 0.1667, 0.3333, 0.4371], ["N", 0.3333, 0.6667, 0.4371], ["N", 0.3333, 0.1667, 0.4371], ["N", 0.5, 0.5, 0.4371], ["N", 0.6667, 0.8333, 0.4371], ["N", 0.5, 0.0, 0.4371], ["N", 0.6667, 0.3333, 0.4371], ["N", 0.8333, 0.6667, 0.4371], ["N", 0.8333, 0.1667, 0.4371], ["Ga", 0.0, 0.5, 0.3935], ["Ga", 0.1667, 0.8333, 0.3935], ["Ga", 0.0, 0.0, 0.3935], ["Ga", 0.1667, 0.3333, 0.3935], ["Ga", 0.3333, 0.6667, 0.3935], ["Ga", 0.3333, 0.1667, 0.3935], ["Ga", 0.5, 0.5, 0.3935], ["Ga", 0.6667, 0.8333, 0.3935], ["Ga", 0.5, 0.0, 0.3935], ["Ga", 0.6667, 0.3333, 0.3935], ["Ga", 0.8333, 0.6667, 0.3935], ["Ga", 0.8333, 0.1667, 0.3935], ["N", 0.1667, 0.6667, 0.3793], ["N", 0.3333, 1.0, 0.3793], ["N", 0.1667, 0.1667, 0.3793], ["N", 0.3333, 0.5, 0.3793], ["N", 0.5, 0.8333, 0.3793], ["N", 0.5, 0.3333, 0.3793], ["N", 0.6667, 0.6667, 0.3793], ["N", 0.8333, 1.0, 0.3793], ["N", 0.6667, 0.1667, 0.3793], ["N", 0.8333, 0.5, 0.3793], ["N", 0.0, 0.8333, 0.3793], ["N", 1.0, 0.3333, 0.3793], ["H", 0.3333, 1.0, 0.3566], ["H", 0.1667, 0.1667, 0.3566], ["H", 0.3333, 0.5, 0.3566], ["H", 0.5, 0.8333, 0.3566], ["H", 0.6667, 0.6667, 0.3566], ["H", 0.6667, 0.1667, 0.3566], ["H", 0.8333, 0.5, 0.3566], ["H", 0.0, 0.8333, 0.3566], ["H", 1.0, 0.3333, 0.3566], ["Ga", 0.9966, 0.502, 0.9987], ["Ga", 0.1571, 0.8331, 0.9978], ["Ga", 0.9983, 0.0059, 0.0009], ["Ga", 0.1651, 0.3361, 0.0002], ["Ga", 0.3297, 0.6715, 0.9987], ["Ga", 0.3287, 0.1667, 0.9995], ["Ga", 0.4989, 0.501, 0.9994], ["Ga", 0.6632, 0.8318, 0.002], ["Ga", 0.497, 0.0013, 0.0003], ["Ga", 0.6638, 0.3337, 0.9991], ["Ga", 0.8275, 0.6622, 0.0014], ["Ga", 0.8314, 0.17, 0.0018], ["N", 0.1641, 0.6714, 0.0136], ["N", 0.328, 0.9978, 0.0131], ["N", 0.1661, 0.1712, 0.0152], ["N", 0.3326, 0.5045, 0.0128], ["N", 0.4963, 0.8349, 0.0148], ["N", 0.4964, 0.3317, 0.0138], ["N", 0.663, 0.6655, 0.0152], ["N", 0.8294, 0.0015, 0.0145], ["N", 0.6635, 0.1679, 0.0143], ["N", 0.829, 0.4961, 0.015], ["N", 0.9929, 0.8347, 0.0142], ["N", 0.9984, 0.3359, 0.0147], ["Ga", 0.1665, 0.6677, 0.057], ["Ga", 0.3321, 0.9992, 0.0571], ["Ga", 0.1671, 0.1676, 0.0581], ["Ga", 0.3337, 0.5011, 0.0571], ["Ga", 0.4989, 0.8333, 0.0579], ["Ga", 0.4997, 0.3328, 0.0573], ["Ga", 0.6662, 0.666, 0.0582], ["Ga", 0.8331, 0.0002, 0.0581], ["Ga", 0.6662, 0.1672, 0.0578], ["Ga", 0.833, 0.4988, 0.0578], ["Ga", 0.9996, 0.8334, 0.0576], ["Ga", 0.0005, 0.3346, 0.0578], ["N", 0.0, 0.5, 0.0721], ["N", 0.1667, 0.8333, 0.0721], ["N", 0.0, 0.0, 0.0721], ["N", 0.1667, 0.3333, 0.0721], ["N", 0.3333, 0.6667, 0.0721], ["N", 0.3333, 0.1667, 0.0721], ["N", 0.5, 0.5, 0.0721], ["N", 0.6667, 0.8333, 0.0721], ["N", 0.5, 0.0, 0.0721], ["N", 0.6667, 0.3333, 0.0721], ["N", 0.8333, 0.6667, 0.0721], ["N", 0.8333, 0.1667, 0.0721], ["Ga", 0.0, 0.5, 0.1157], ["Ga", 0.1667, 0.8333, 0.1157], ["Ga", 0.0, 0.0, 0.1157], ["Ga", 0.1667, 0.3333, 0.1157], ["Ga", 0.3333, 0.6667, 0.1157], ["Ga", 0.3333, 0.1667, 0.1157], ["Ga", 0.5, 0.5, 0.1157], ["Ga", 0.6667, 0.8333, 0.1157], ["Ga", 0.5, 0.0, 0.1157], ["Ga", 0.6667, 0.3333, 0.1157], ["Ga", 0.8333, 0.6667, 0.1157], ["Ga", 0.8333, 0.1667, 0.1157], ["N", 0.1667, 0.6667, 0.13], ["N", 0.3333, 1.0, 0.13], ["N", 0.1667, 0.1667, 0.13], ["N", 0.3333, 0.5, 0.13], ["N", 0.5, 0.8333, 0.13], ["N", 0.5, 0.3333, 0.13], ["N", 0.6667, 0.6667, 0.13], ["N", 0.8333, 1.0, 0.13], ["N", 0.6667, 0.1667, 0.13], ["N", 0.8333, 0.5, 0.13], ["N", 0.0, 0.8333, 0.13], ["N", 1.0, 0.3333, 0.13], ["Ga", 0.1667, 0.6667, 0.1735], ["Ga", 0.3333, 1.0, 0.1735], ["Ga", 0.1667, 0.1667, 0.1735], ["Ga", 0.3333, 0.5, 0.1735], ["Ga", 0.5, 0.8333, 0.1735], ["Ga", 0.5, 0.3333, 0.1735], ["Ga", 0.6667, 0.6667, 0.1735], ["Ga", 0.8333, 1.0, 0.1735], ["Ga", 0.6667, 0.1667, 0.1735], ["Ga", 0.8333, 0.5, 0.1735], ["Ga", 0.0, 0.8333, 0.1735], ["Ga", 1.0, 0.3333, 0.1735], ["N", 0.0, 0.5, 0.1878], ["N", 0.1667, 0.8333, 0.1878], ["N", 0.0, 0.0, 0.1878], ["N", 0.1667, 0.3333, 0.1878], ["N", 0.3333, 0.6667, 0.1878], ["N", 0.3333, 0.1667, 0.1878], ["N", 0.5, 0.5, 0.1878], ["N", 0.6667, 0.8333, 0.1878], ["N", 0.5, 0.0, 0.1878], ["N", 0.6667, 0.3333, 0.1878], ["N", 0.8333, 0.6667, 0.1878], ["N", 0.8333, 0.1667, 0.1878], ["Ga", 0.0, 0.5, 0.2314], ["Ga", 0.1667, 0.8333, 0.2314], ["Ga", 0.0, 0.0, 0.2314], ["Ga", 0.1667, 0.3333, 0.2314], ["Ga", 0.3333, 0.6667, 0.2314], ["Ga", 0.3333, 0.1667, 0.2314], ["Ga", 0.5, 0.5, 0.2314], ["Ga", 0.6667, 0.8333, 0.2314], ["Ga", 0.5, 0.0, 0.2314], ["Ga", 0.6667, 0.3333, 0.2314], ["Ga", 0.8333, 0.6667, 0.2314], ["Ga", 0.8333, 0.1667, 0.2314], ["N", 0.1667, 0.6667, 0.2456], ["N", 0.3333, 1.0, 0.2456], ["N", 0.1667, 0.1667, 0.2456], ["N", 0.3333, 0.5, 0.2456], ["N", 0.5, 0.8333, 0.2456], ["N", 0.5, 0.3333, 0.2456], ["N", 0.6667, 0.6667, 0.2456], ["N", 0.8333, 1.0, 0.2456], ["N", 0.6667, 0.1667, 0.2456], ["N", 0.8333, 0.5, 0.2456], ["N", 0.0, 0.8333, 0.2456], ["N", 1.0, 0.3333, 0.2456], ["H", 0.3333, 1.0, 0.2684], ["H", 0.1667, 0.1667, 0.2684], ["H", 0.3333, 0.5, 0.2684], ["H", 0.5, 0.8333, 0.2684], ["H", 0.6667, 0.6667, 0.2684], ["H", 0.6667, 0.1667, 0.2684], ["H", 0.8333, 0.5, 0.2684], ["H", 0.0, 0.8333, 0.2684], ["H", 1.0, 0.3333, 0.2684], ["O", 0.1843, 0.8118, 0.668], ["O", 0.6938, 0.3336, 0.6627], ["O", 0.4814, 0.7535, 0.903], ["Ti", 0.5972, 0.9193, 0.8787], ["O", 0.5076, 0.563, 0.8653], ["Ti", 0.9178, 0.6981, 0.9297], ["O", 0.6369, 0.8116, 0.9615], ["O", 0.0504, 0.3103, 0.8451], ["Ti", 0.1457, 0.01, 0.938], ["O", 0.6631, 0.8221, 0.7797], ["O", 0.2896, 0.1325, 0.9597], ["O", 0.5959, 0.486, 0.7843], ["Ti", 0.1319, 0.2942, 0.8803], ["O", 0.1436, 0.3428, 0.9591], ["Ti", 0.7261, 0.6882, 0.6893], ["O", 0.8411, 0.611, 0.7609], ["Ti", 0.553, 0.8446, 0.7526], ["O", 0.1073, 0.8439, 0.9578], ["Ti", 0.6196, 0.4539, 0.9349], ["O", 0.9027, 0.0924, 0.7883], ["Ti", 0.9729, 0.7588, 0.7402], ["O", 0.9405, 0.7777, 0.865], ["O", 0.9851, 0.0449, 0.8424], ["O", 0.3159, 0.4639, 0.7148], ["O", 0.8225, 0.6425, 0.6627], ["O", 0.3403, 0.7023, 0.9573], ["O", 0.5128, 0.8128, 0.7091], ["Ti", 0.154, 0.6586, 0.687], ["O", 0.8222, 0.3492, 0.7151], ["O", 0.6499, 0.3111, 0.9568], ["O", 0.5217, 0.7917, 0.845], ["O", 0.1573, 0.8427, 0.7566], ["O", 0.5536, 0.9953, 0.6642], ["O", 0.1931, 0.1607, 0.7909], ["Ti", 0.3945, 0.3205, 0.7846], ["Ti", 0.6608, 0.2048, 0.8604], ["Ti", 0.0849, 0.4696, 0.82], ["O", 0.7238, 0.7087, 0.8262], ["O", 0.2394, 0.6942, 0.8804], ["O", 0.0013, 0.5133, 0.6649], ["Ti", 0.6629, 0.9641, 0.6871], ["O", 0.9836, 0.5013, 0.789], ["Ti", 0.9194, 0.458, 0.7476], ["O", 0.0216, 0.6487, 0.9059], ["O", 0.8357, 0.1865, 0.959], ["O", 0.0009, 0.6228, 0.7174], ["Ti", 0.4025, 0.1983, 0.7066], ["Ti", 0.0149, 0.1632, 0.6836], ["O", 0.2612, 0.4732, 0.8911], ["Ti", 0.8974, 0.0211, 0.7493], ["O", 0.592, 0.6447, 0.7252], ["Ti", 0.0645, 0.1927, 0.8106], ["O", 0.0104, 0.5772, 0.8418], ["O", 0.8721, 0.8051, 0.7135], ["Ti", 0.6795, 0.1652, 0.9365], ["Dy", 0.1478, 0.5514, 0.9255], ["O", 0.9953, 0.9298, 0.7615], ["O", 0.4775, 0.9941, 0.8791], ["Ti", 0.3378, 0.0313, 0.87], ["Ti", 0.4146, 0.6221, 0.6938], ["O", 0.0187, 0.1513, 0.7257], ["Ti", 0.2023, 0.0199, 0.763], ["Ti", 0.2491, 0.5155, 0.7465], ["O", 0.5031, 0.3601, 0.9044], ["Ti", 0.8237, 0.4589, 0.6856], ["O", 0.7399, 0.9866, 0.7285], ["Ti", 0.7061, 0.644, 0.8645], ["O", 0.0206, 0.0245, 0.6656], ["O", 0.0595, 0.4238, 0.7418], ["O", 0.4835, 0.2031, 0.8532], ["O", 0.3477, 0.4434, 0.7708], ["O", 0.8393, 0.1332, 0.6691], ["O", 0.4773, 0.3423, 0.7361], ["O", 0.4039, 0.1422, 0.7769], ["O", 0.7615, 0.8667, 0.8759], ["O", 0.7451, 0.6054, 0.908], ["Dy", 0.7876, 0.493, 0.8088], ["O", 0.3686, 0.2, 0.668], ["O", 0.0126, 0.3218, 0.9091], ["O", 0.2377, 0.0881, 0.7259], ["O", 0.2605, 0.6531, 0.718], ["O", 0.394, 0.6893, 0.7674], ["O", 0.1404, 0.3157, 0.6653], ["O", 0.9544, 0.8707, 0.9187], ["O", 0.2158, 0.8906, 0.8475], ["O", 0.6664, 0.0022, 0.917], ["O", 0.7142, 0.519, 0.7078], ["O", 0.0082, 0.5249, 0.9594], ["Ti", 0.0009, 0.2022, 0.9393], ["O", 0.3019, 0.6381, 0.6641], ["Ti", 0.0849, 0.7207, 0.8664], ["Ti", 0.9474, 0.9395, 0.879], ["O", 0.5239, 0.0079, 0.9587], ["O", 0.5147, 0.1297, 0.7185], ["O", 0.267, 0.2501, 0.868], ["O", 0.2338, 0.0085, 0.9025], ["O", 0.5189, 0.5705, 0.6675], ["Ti", 0.3621, 0.6404, 0.8682], ["Dy", 0.4891, 0.615, 0.8059], ["Dy", 0.7608, 0.9273, 0.823], ["O", 0.0118, 0.0538, 0.9608], ["O", 0.7018, 0.8392, 0.6669], ["O", 0.5583, 0.0007, 0.7683], ["O", 0.2749, 0.5745, 0.8298], ["O", 0.707, 0.2513, 0.901], ["O", 0.7698, 0.3137, 0.8333], ["Ti", 0.5188, 0.8379, 0.941], ["O", 0.1125, 0.3604, 0.7929], ["O", 0.7236, 0.3269, 0.7682], ["O", 0.8014, 0.6143, 0.9617], ["O", 0.7121, 0.0662, 0.8525], ["Ti", 0.5654, 0.1623, 0.7577], ["Ti", 0.4584, 0.3641, 0.8647], ["Ti", 0.6272, 0.5184, 0.743], ["O", 0.676, 0.4764, 0.8533], ["O", 0.4103, 0.379, 0.8219], ["O", 0.0532, 0.1219, 0.905], ["O", 0.5115, 0.4826, 0.959]]}, "structure_after_r2scan": {"lattice_angstrom": [[9.567, 5.524, 0.0], [-9.567, 5.524, 0.0], [0.0, 0.0, 44.897]], "sites_fractional": [["Ga", 0.0008, 0.5007, 0.6232], ["Ga", 0.1723, 0.8332, 0.6253], ["Ga", 0.0032, 0.0005, 0.6246], ["Ga", 0.1663, 0.3316, 0.6251], ["Ga", 0.3333, 0.6647, 0.6228], ["Ga", 0.338, 0.1669, 0.625], ["Ga", 0.5023, 0.507, 0.6269], ["Ga", 0.6709, 0.8335, 0.6274], ["Ga", 0.5017, 0.9993, 0.6244], ["Ga", 0.6688, 0.3357, 0.6242], ["Ga", 0.836, 0.6681, 0.6242], ["Ga", 0.8313, 0.1634, 0.6271], ["N", 0.1677, 0.6662, 0.6093], ["N", 0.3364, 0.9995, 0.6104], ["N", 0.1713, 0.167, 0.6108], ["N", 0.3329, 0.4967, 0.6106], ["N", 0.5042, 0.8321, 0.6113], ["N", 0.5024, 0.3392, 0.6118], ["N", 0.6699, 0.6697, 0.611], ["N", 0.8338, 0.9996, 0.6112], ["N", 0.669, 0.1677, 0.6111], ["N", 0.8353, 0.5022, 0.6097], ["N", 0.0053, 0.8345, 0.6114], ["N", 0.9971, 0.3305, 0.6114], ["Ga", 0.1667, 0.6669, 0.5665], ["Ga", 0.3336, 0.9997, 0.5671], ["Ga", 0.1676, 0.1668, 0.5674], ["Ga", 0.3333, 0.4989, 0.5672], ["Ga", 0.5014, 0.8333, 0.5675], ["Ga", 0.5002, 0.3348, 0.5678], ["Ga", 0.6668, 0.6674, 0.5676], ["Ga", 0.8328, 0.9997, 0.5677], ["Ga", 0.6677, 0.167, 0.5674], ["Ga", 0.8336, 0.5005, 0.5667], ["Ga", 0.001, 0.8336, 0.5675], ["Ga", 0.9991, 0.3323, 0.5676], ["N", 0.0, 0.5, 0.5528], ["N", 0.1667, 0.8333, 0.5528], ["N", 0.0, 0.0, 0.5528], ["N", 0.1667, 0.3333, 0.5528], ["N", 0.3333, 0.6667, 0.5528], ["N", 0.3333, 0.1667, 0.5528], ["N", 0.5, 0.5, 0.5528], ["N", 0.6667, 0.8333, 0.5528], ["N", 0.5, 0.0, 0.5528], ["N", 0.6667, 0.3333, 0.5528], ["N", 0.8333, 0.6667, 0.5528], ["N", 0.8333, 0.1667, 0.5528], ["Ga", 0.0, 0.5, 0.5092], ["Ga", 0.1667, 0.8333, 0.5092], ["Ga", 0.0, 0.0, 0.5092], ["Ga", 0.1667, 0.3333, 0.5092], ["Ga", 0.3333, 0.6667, 0.5092], ["Ga", 0.3333, 0.1667, 0.5092], ["Ga", 0.5, 0.5, 0.5092], ["Ga", 0.6667, 0.8333, 0.5092], ["Ga", 0.5, 0.0, 0.5092], ["Ga", 0.6667, 0.3333, 0.5092], ["Ga", 0.8333, 0.6667, 0.5092], ["Ga", 0.8333, 0.1667, 0.5092], ["N", 0.1667, 0.6667, 0.495], ["N", 0.3333, 1.0, 0.495], ["N", 0.1667, 0.1667, 0.495], ["N", 0.3333, 0.5, 0.495], ["N", 0.5, 0.8333, 0.495], ["N", 0.5, 0.3333, 0.495], ["N", 0.6667, 0.6667, 0.495], ["N", 0.8333, 1.0, 0.495], ["N", 0.6667, 0.1667, 0.495], ["N", 0.8333, 0.5, 0.495], ["N", 0.0, 0.8333, 0.495], ["N", 1.0, 0.3333, 0.495], ["Ga", 0.1667, 0.6667, 0.4514], ["Ga", 0.3333, 1.0, 0.4514], ["Ga", 0.1667, 0.1667, 0.4514], ["Ga", 0.3333, 0.5, 0.4514], ["Ga", 0.5, 0.8333, 0.4514], ["Ga", 0.5, 0.3333, 0.4514], ["Ga", 0.6667, 0.6667, 0.4514], ["Ga", 0.8333, 1.0, 0.4514], ["Ga", 0.6667, 0.1667, 0.4514], ["Ga", 0.8333, 0.5, 0.4514], ["Ga", 0.0, 0.8333, 0.4514], ["Ga", 1.0, 0.3333, 0.4514], ["N", 0.0, 0.5, 0.4371], ["N", 0.1667, 0.8333, 0.4371], ["N", 0.0, 0.0, 0.4371], ["N", 0.1667, 0.3333, 0.4371], ["N", 0.3333, 0.6667, 0.4371], ["N", 0.3333, 0.1667, 0.4371], ["N", 0.5, 0.5, 0.4371], ["N", 0.6667, 0.8333, 0.4371], ["N", 0.5, 0.0, 0.4371], ["N", 0.6667, 0.3333, 0.4371], ["N", 0.8333, 0.6667, 0.4371], ["N", 0.8333, 0.1667, 0.4371], ["Ga", 0.0, 0.5, 0.3935], ["Ga", 0.1667, 0.8333, 0.3935], ["Ga", 0.0, 0.0, 0.3935], ["Ga", 0.1667, 0.3333, 0.3935], ["Ga", 0.3333, 0.6667, 0.3935], ["Ga", 0.3333, 0.1667, 0.3935], ["Ga", 0.5, 0.5, 0.3935], ["Ga", 0.6667, 0.8333, 0.3935], ["Ga", 0.5, 0.0, 0.3935], ["Ga", 0.6667, 0.3333, 0.3935], ["Ga", 0.8333, 0.6667, 0.3935], ["Ga", 0.8333, 0.1667, 0.3935], ["N", 0.1667, 0.6667, 0.3793], ["N", 0.3333, 1.0, 0.3793], ["N", 0.1667, 0.1667, 0.3793], ["N", 0.3333, 0.5, 0.3793], ["N", 0.5, 0.8333, 0.3793], ["N", 0.5, 0.3333, 0.3793], ["N", 0.6667, 0.6667, 0.3793], ["N", 0.8333, 1.0, 0.3793], ["N", 0.6667, 0.1667, 0.3793], ["N", 0.8333, 0.5, 0.3793], ["N", 0.0, 0.8333, 0.3793], ["N", 1.0, 0.3333, 0.3793], ["H", 0.3333, 1.0, 0.3566], ["H", 0.1667, 0.1667, 0.3566], ["H", 0.3333, 0.5, 0.3566], ["H", 0.5, 0.8333, 0.3566], ["H", 0.6667, 0.6667, 0.3566], ["H", 0.6667, 0.1667, 0.3566], ["H", 0.8333, 0.5, 0.3566], ["H", 0.0, 0.8333, 0.3566], ["H", 1.0, 0.3333, 0.3566], ["Ga", 0.9969, 0.5047, 0.9981], ["Ga", 0.1608, 0.8326, 0.9988], ["Ga", 0.9993, 0.0033, 0.0004], ["Ga", 0.1655, 0.3353, 0.0003], ["Ga", 0.3317, 0.6695, 0.9985], ["Ga", 0.3295, 0.1653, 0.9994], ["Ga", 0.5008, 0.4992, 0.9988], ["Ga", 0.6646, 0.8304, 0.0025], ["Ga", 0.4984, 0.9994, 0.9999], ["Ga", 0.6651, 0.3314, 0.9991], ["Ga", 0.8276, 0.6615, 0.002], ["Ga", 0.8332, 0.169, 0.0014], ["N", 0.1659, 0.6692, 0.0135], ["N", 0.3307, 0.9976, 0.0133], ["N", 0.1662, 0.1699, 0.0148], ["N", 0.3342, 0.5026, 0.0126], ["N", 0.4973, 0.8335, 0.0146], ["N", 0.4978, 0.3302, 0.0135], ["N", 0.6631, 0.6638, 0.0154], ["N", 0.8316, 0.0011, 0.0143], ["N", 0.665, 0.1658, 0.014], ["N", 0.8297, 0.4949, 0.0151], ["N", 0.9951, 0.8336, 0.0142], ["N", 0.999, 0.3376, 0.0139], ["Ga", 0.1666, 0.6671, 0.0571], ["Ga", 0.3328, 0.9994, 0.0572], ["Ga", 0.1671, 0.1675, 0.0579], ["Ga", 0.334, 0.5008, 0.057], ["Ga", 0.4988, 0.8332, 0.0578], ["Ga", 0.4999, 0.3329, 0.0572], ["Ga", 0.666, 0.6656, 0.0583], ["Ga", 0.8335, 0.0003, 0.058], ["Ga", 0.6662, 0.1668, 0.0577], ["Ga", 0.8331, 0.4985, 0.0579], ["Ga", 0.9996, 0.8335, 0.0577], ["Ga", 0.0002, 0.3349, 0.0575], ["N", 0.0, 0.5, 0.0721], ["N", 0.1667, 0.8333, 0.0721], ["N", 0.0, 0.0, 0.0721], ["N", 0.1667, 0.3333, 0.0721], ["N", 0.3333, 0.6667, 0.0721], ["N", 0.3333, 0.1667, 0.0721], ["N", 0.5, 0.5, 0.0721], ["N", 0.6667, 0.8333, 0.0721], ["N", 0.5, 0.0, 0.0721], ["N", 0.6667, 0.3333, 0.0721], ["N", 0.8333, 0.6667, 0.0721], ["N", 0.8333, 0.1667, 0.0721], ["Ga", 0.0, 0.5, 0.1157], ["Ga", 0.1667, 0.8333, 0.1157], ["Ga", 0.0, 0.0, 0.1157], ["Ga", 0.1667, 0.3333, 0.1157], ["Ga", 0.3333, 0.6667, 0.1157], ["Ga", 0.3333, 0.1667, 0.1157], ["Ga", 0.5, 0.5, 0.1157], ["Ga", 0.6667, 0.8333, 0.1157], ["Ga", 0.5, 0.0, 0.1157], ["Ga", 0.6667, 0.3333, 0.1157], ["Ga", 0.8333, 0.6667, 0.1157], ["Ga", 0.8333, 0.1667, 0.1157], ["N", 0.1667, 0.6667, 0.13], ["N", 0.3333, 1.0, 0.13], ["N", 0.1667, 0.1667, 0.13], ["N", 0.3333, 0.5, 0.13], ["N", 0.5, 0.8333, 0.13], ["N", 0.5, 0.3333, 0.13], ["N", 0.6667, 0.6667, 0.13], ["N", 0.8333, 1.0, 0.13], ["N", 0.6667, 0.1667, 0.13], ["N", 0.8333, 0.5, 0.13], ["N", 0.0, 0.8333, 0.13], ["N", 1.0, 0.3333, 0.13], ["Ga", 0.1667, 0.6667, 0.1735], ["Ga", 0.3333, 1.0, 0.1735], ["Ga", 0.1667, 0.1667, 0.1735], ["Ga", 0.3333, 0.5, 0.1735], ["Ga", 0.5, 0.8333, 0.1735], ["Ga", 0.5, 0.3333, 0.1735], ["Ga", 0.6667, 0.6667, 0.1735], ["Ga", 0.8333, 1.0, 0.1735], ["Ga", 0.6667, 0.1667, 0.1735], ["Ga", 0.8333, 0.5, 0.1735], ["Ga", 0.0, 0.8333, 0.1735], ["Ga", 1.0, 0.3333, 0.1735], ["N", 0.0, 0.5, 0.1878], ["N", 0.1667, 0.8333, 0.1878], ["N", 0.0, 0.0, 0.1878], ["N", 0.1667, 0.3333, 0.1878], ["N", 0.3333, 0.6667, 0.1878], ["N", 0.3333, 0.1667, 0.1878], ["N", 0.5, 0.5, 0.1878], ["N", 0.6667, 0.8333, 0.1878], ["N", 0.5, 0.0, 0.1878], ["N", 0.6667, 0.3333, 0.1878], ["N", 0.8333, 0.6667, 0.1878], ["N", 0.8333, 0.1667, 0.1878], ["Ga", 0.0, 0.5, 0.2314], ["Ga", 0.1667, 0.8333, 0.2314], ["Ga", 0.0, 0.0, 0.2314], ["Ga", 0.1667, 0.3333, 0.2314], ["Ga", 0.3333, 0.6667, 0.2314], ["Ga", 0.3333, 0.1667, 0.2314], ["Ga", 0.5, 0.5, 0.2314], ["Ga", 0.6667, 0.8333, 0.2314], ["Ga", 0.5, 0.0, 0.2314], ["Ga", 0.6667, 0.3333, 0.2314], ["Ga", 0.8333, 0.6667, 0.2314], ["Ga", 0.8333, 0.1667, 0.2314], ["N", 0.1667, 0.6667, 0.2456], ["N", 0.3333, 1.0, 0.2456], ["N", 0.1667, 0.1667, 0.2456], ["N", 0.3333, 0.5, 0.2456], ["N", 0.5, 0.8333, 0.2456], ["N", 0.5, 0.3333, 0.2456], ["N", 0.6667, 0.6667, 0.2456], ["N", 0.8333, 1.0, 0.2456], ["N", 0.6667, 0.1667, 0.2456], ["N", 0.8333, 0.5, 0.2456], ["N", 0.0, 0.8333, 0.2456], ["N", 1.0, 0.3333, 0.2456], ["H", 0.3333, 1.0, 0.2684], ["H", 0.1667, 0.1667, 0.2684], ["H", 0.3333, 0.5, 0.2684], ["H", 0.5, 0.8333, 0.2684], ["H", 0.6667, 0.6667, 0.2684], ["H", 0.6667, 0.1667, 0.2684], ["H", 0.8333, 0.5, 0.2684], ["H", 0.0, 0.8333, 0.2684], ["H", 1.0, 0.3333, 0.2684], ["O", 0.1998, 0.8158, 0.6656], ["O", 0.6948, 0.3547, 0.6646], ["O", 0.4965, 0.7377, 0.9039], ["Ti", 0.6245, 0.8972, 0.8791], ["O", 0.524, 0.5431, 0.8673], ["Ti", 0.9478, 0.678, 0.9352], ["O", 0.6405, 0.8059, 0.9621], ["O", 0.0526, 0.2771, 0.8451], ["Ti", 0.155, 0.0029, 0.9369], ["O", 0.6687, 0.7903, 0.7812], ["O", 0.2924, 0.1277, 0.9596], ["O", 0.6112, 0.4308, 0.7693], ["Ti", 0.1443, 0.2746, 0.8802], ["O", 0.1402, 0.3394, 0.959], ["Ti", 0.7448, 0.7211, 0.6944], ["O", 0.902, 0.5909, 0.7667], ["Ti", 0.5665, 0.8157, 0.7523], ["O", 0.1181, 0.8362, 0.9584], ["Ti", 0.6311, 0.4511, 0.9359], ["O", 0.9318, 0.0595, 0.7877], ["Ti", 0.0028, 0.7474, 0.7457], ["O", 0.9484, 0.7497, 0.8641], ["O", 0.007, 0.0185, 0.8425], ["O", 0.3583, 0.4606, 0.7153], ["O", 0.8313, 0.6651, 0.6655], ["O", 0.3411, 0.6912, 0.9567], ["O", 0.5005, 0.8233, 0.7102], ["Ti", 0.1604, 0.6619, 0.6852], ["O", 0.8411, 0.3831, 0.7156], ["O", 0.6608, 0.3086, 0.9568], ["O", 0.5417, 0.77, 0.846], ["O", 0.1835, 0.8178, 0.7635], ["O", 0.5327, 0.0012, 0.6647], ["O", 0.2315, 0.144, 0.7923], ["Ti", 0.4253, 0.3001, 0.7861], ["Ti", 0.6596, 0.1681, 0.8607], ["Ti", 0.1036, 0.4387, 0.8218], ["O", 0.7321, 0.6776, 0.8263], ["O", 0.2522, 0.6742, 0.8821], ["O", 0.0017, 0.5251, 0.6646], ["Ti", 0.64, 0.9825, 0.6914], ["O", 0.9927, 0.4534, 0.7937], ["Ti", 0.9307, 0.431, 0.7519], ["O", 0.0294, 0.6252, 0.9054], ["O", 0.8407, 0.1793, 0.9585], ["O", 0.0298, 0.6596, 0.714], ["Ti", 0.4313, 0.1368, 0.6993], ["Ti", 0.0021, 0.1553, 0.6834], ["O", 0.2708, 0.454, 0.8932], ["Ti", 0.9136, 0.9892, 0.7455], ["O", 0.592, 0.6688, 0.7234], ["Ti", 0.0892, 0.1641, 0.8103], ["O", 0.0186, 0.5421, 0.8437], ["O", 0.8823, 0.818, 0.722], ["Ti", 0.6823, 0.1536, 0.9362], ["Dy", 0.1536, 0.5327, 0.9258], ["O", 0.045, 0.9306, 0.7611], ["O", 0.4962, 0.9697, 0.8762], ["Ti", 0.3498, 0.9995, 0.8707], ["Ti", 0.427, 0.6286, 0.6929], ["O", 0.03, 0.132, 0.724], ["Ti", 0.2391, 0.9989, 0.7626], ["Ti", 0.2648, 0.4975, 0.7455], ["O", 0.5113, 0.3436, 0.9058], ["Ti", 0.8241, 0.4865, 0.6872], ["O", 0.7491, 0.9682, 0.7299], ["Ti", 0.7252, 0.6202, 0.8665], ["O", 0.0022, 0.0139, 0.6653], ["O", 0.0726, 0.4008, 0.7431], ["O", 0.483, 0.1747, 0.8554], ["O", 0.3878, 0.4252, 0.7672], ["O", 0.8276, 0.1325, 0.6696], ["O", 0.4799, 0.2983, 0.718], ["O", 0.4433, 0.1358, 0.774], ["O", 0.78, 0.8471, 0.8765], ["O", 0.7639, 0.5868, 0.9092], ["Dy", 0.7963, 0.464, 0.8097], ["O", 0.3675, 0.1523, 0.6646], ["O", 0.0162, 0.3032, 0.9081], ["O", 0.2807, 0.0299, 0.7234], ["O", 0.2593, 0.6164, 0.7163], ["O", 0.3993, 0.6611, 0.7673], ["O", 0.1336, 0.3066, 0.6655], ["O", 0.9787, 0.8488, 0.9177], ["O", 0.2208, 0.8638, 0.8481], ["O", 0.673, 0.9897, 0.9174], ["O", 0.7143, 0.5437, 0.7113], ["O", 0.0077, 0.5441, 0.9582], ["Ti", 0.0048, 0.1904, 0.9391], ["O", 0.3104, 0.6442, 0.6634], ["Ti", 0.0935, 0.6908, 0.8666], ["Ti", 0.9662, 0.9136, 0.8792], ["O", 0.5259, 0.9998, 0.9582], ["O", 0.5803, 0.1048, 0.7174], ["O", 0.2833, 0.2525, 0.8633], ["O", 0.2556, 0.9986, 0.9033], ["O", 0.5118, 0.5658, 0.6661], ["Ti", 0.3779, 0.6198, 0.8708], ["Dy", 0.5011, 0.6003, 0.8082], ["Dy", 0.7822, 0.9029, 0.8228], ["O", 0.0131, 0.0405, 0.9598], ["O", 0.6863, 0.8408, 0.6703], ["O", 0.5691, 0.9676, 0.771], ["O", 0.2956, 0.5545, 0.8322], ["O", 0.7095, 0.2333, 0.9003], ["O", 0.7406, 0.2675, 0.83], ["Ti", 0.5223, 0.8285, 0.9411], ["O", 0.1519, 0.34, 0.7949], ["O", 0.7621, 0.2856, 0.7695], ["O", 0.8037, 0.6151, 0.9625], ["O", 0.7344, 0.0447, 0.8535], ["Ti", 0.5988, 0.1333, 0.7582], ["Ti", 0.4775, 0.347, 0.8667], ["Ti", 0.5461, 0.4703, 0.7339], ["O", 0.6924, 0.4521, 0.8559], ["O", 0.4752, 0.3835, 0.8204], ["O", 0.0741, 0.1093, 0.9053], ["O", 0.5182, 0.4815, 0.9586]]}, "definitions": "The barrier for holes is the channel's valence edge less the insulator's, and that for electrons is the insulator's conduction edge less the channel's. By our own rule, the glass's valence edge passes over one filled level for every 20 anions, which in oxides usually puts it 0.2 to 0.7 eV under the highest, and with nitrogen can put it further. Its conduction edge passes over up to as many empty levels that are spread over fewer than ten atoms.", "run_times": ["r²SCAN and HSE06 on the channel's crystal in our DFT code (4 atoms): 11 s on 16 vCPUs (Intel Xeon).", "melt, quench and vibrations of the glass with PET-MAD, 6 runs (106 atoms): 1,213 to 2,264 s each on 4 vCPUs (AMD EPYC, Intel Xeon).", "r²SCAN relaxation of the glass in our DFT code, 6 runs (106 atoms): 212 to 437 s each on 16 vCPUs (AMD EPYC, Intel Xeon).", "levels of the glass in our DFT code, once with HSE06 and twice with dielectric-dependent PBE0, 6 runs (106 atoms): 451 to 888 s each on 16 vCPUs (AMD EPYC, Intel Xeon).", "melt and quench of the insulator on the channel with PET-MAD, 10 runs (286 atoms): 1,099 to 1,858 s each on 16 vCPUs (AMD EPYC).", "r²SCAN relaxation of the stack in our DFT code, 10 runs (376 atoms): 395 to 1,068 s each on 16 vCPUs (AMD EPYC, Intel Xeon)."]}